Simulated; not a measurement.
{"material": "Mn₅Ge₃ on diamond(001)", "family": "contacts to diamond", "design": {"semiconductor": "diamond", "face": "(001)", "contact": "Mn5Ge3", "termination": null}, "method": "Our DFT code. The contact is strained by up to 7% to fit the semiconductor's face, in up to eight orientations. For each, the learned potential PET-MAD searches where the two crystals end and how their outer atoms lie. Cells are ranked by its interface energy plus its energy for straining 1 nm of the contact. The lowest four, of those within 0.4 J/m² of the lowest, are relaxed in r²SCAN with PAW at 480 eV. Each alternates semiconductor and contact, with no vacuum and two interfaces, which are searched separately. Unless the face is polar, its barrier is the mean of the two. The electrostatic potential in the semiconductor's middle places the bulk's HSE06 band edges against r²SCAN's Fermi level, and the result is the mean over the cells. A cell's k-mesh is shifted to leave out the zone's centre and its other high-symmetry points, so that r²SCAN's narrow gap holds the Fermi level back less. VASP supplied the edges' small steps from the k-mesh to the true extrema, and the valence edge's rise by spin–orbit coupling.", "check_against_measurements": {"summary": "This method failed its comparison with measurements on such contacts. Against published hole barriers of 38 contacts on bare or terminated diamond, it was 0.62 eV off (root mean square), and 0.31 eV too high on average. The difference between two contacts or terminations was 0.66 eV off, which ties with the 0.67 eV of predicting none. Compounds and interface energies are unchecked. That comparison came before terminated faces were made to keep their order, and a rerun of most of those cases was no better. The calculated gap is 5.30 eV, against a measured 5.47 (as quoted by Baumann and Nemanich, Journal of Applied Physics 83, 2072, 1998). So these values are this method's, and aren't known to be a real contact's.", "properties": {}}, "no_result": "1 of its 1 cells gave no result, as their electrons didn't reach self-consistency, their distances or energies were impossible, or their runs were lost.", "run_times": ["structure search with the learned potential PET-MAD (155 atoms): 707 s on 16 vCPUs (AMD EPYC)."]}